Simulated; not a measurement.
{"series": "elimination from an adsorbed fragment, as the top layers change (reaction: GeH₂* → Ge* + H₂(g); crystal: Si; face: (001)-2×1; cover of the other sites: H; site: the two atoms of one dimer, bridged)", "what_changes": "the top layers", "about": "These values are gathered from the members' own records, and the series may have further members that aren't given here. A pair of members is compared in the methods that have both. The methods disagree on it if two put it in opposite orders, each by more than any stated margin, and it's otherwise too close to tell if one is within that margin. Signs are counted likewise. A percentage is null where the mean size is within the margin. Agreement between methods doesn't show that they're right.", "quantities": [{"quantity": "the reaction energy, in eV", "methods_and_checks": ["Plane-wave PAW DFT on slabs in the DFT code, with no zero-point terms. A learned potential proposed the structures, r²SCAN+rVV10 converged them, and any other method is a single point on those. This sort of step hasn't been checked against measurements. Where 17 of our saddles' energies from the gas were set against experiments, mostly for small molecules on silicon and metals, r²SCAN+rVV10 was off by 0.38 eV on average (70% of their mean size), and too low in 16. On the same structures the error was 0.30 eV (55%) in rev-vdW-DF2, 0.28 eV (51%) in RPBE. RPBE has no dispersion term, so can put a state that dispersion binds, as it does a large adsorbed molecule, far too high. The methods' agreement is therefore also counted without it."], "members": [{"member": "the crystal's own, bridging the two atoms of one dimer (Si and Si)", "r²SCAN+rVV10": 1.0, "HSE06-D3(BJ)": 1.01, "rev-vdW-DF2": 0.66, "RPBE": 0.59}, {"member": "with its top layer of Ge, bridging the two atoms of one dimer (Ge and Ge)", "r²SCAN+rVV10": 0.77, "HSE06-D3(BJ)": 0.75, "rev-vdW-DF2": 0.38, "RPBE": 0.33}], "agreement": {"margin": 0.03, "all methods but RPBE": {"on_each_member's_sign": {"agree": 2, "disagree": 0}, "on_each_pair's_order": {"agree": 1, "disagree": 0}}, "all methods": {"on_each_member's_sign": {"agree": 2, "disagree": 0}, "on_each_pair's_order": {"agree": 1, "disagree": 0}}, "HSE06-D3(BJ) against r²SCAN+rVV10": {"on_each_member's_sign": {"agree": 2, "disagree": 0}, "on_each_pair's_order": {"agree": 1, "disagree": 0}, "mean_difference": -0.005, "mean_absolute_difference_as_percent_of_the_mean_size": 1.7, "mean_absolute_difference_in_changes_between_members_as_percent_of_their_mean_size": 13.0}, "rev-vdW-DF2 against r²SCAN+rVV10": {"on_each_member's_sign": {"agree": 2, "disagree": 0}, "on_each_pair's_order": {"agree": 1, "disagree": 0}, "mean_difference": -0.365, "mean_absolute_difference_as_percent_of_the_mean_size": 41.2, "mean_absolute_difference_in_changes_between_members_as_percent_of_their_mean_size": 21.7}, "RPBE against r²SCAN+rVV10": {"on_each_member's_sign": {"agree": 2, "disagree": 0}, "on_each_pair's_order": {"agree": 1, "disagree": 0}, "mean_difference": -0.425, "mean_absolute_difference_as_percent_of_the_mean_size": 48.0, "mean_absolute_difference_in_changes_between_members_as_percent_of_their_mean_size": 13.0}}}]}